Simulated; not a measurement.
{"series": "Core levels of the products of the adsorption of compounds of Ta on bare NiSi(010), in the setting Pnma, whose b is the shortest axis", "what_changes": "the ligands", "about": "These values are gathered from the members' own records, and the series may have further members that aren't given here. A pair of members is compared in the methods that have both. The methods disagree on it if two put it in opposite orders, each by more than any stated margin, and it's otherwise too close to tell if one is within that margin. Signs are counted likewise. A percentage is null where the mean size is within the margin. Agreement between methods doesn't show that they're right.", "quantities": [{"quantity": "Ta 4f7/2 binding energy from the Fermi level, in eV", "methods_and_checks": ["Plane-wave PAW DFT in VASP 6.6.1, as the difference of total energies with and without a core hole, corrected on a surface for the hole's periodic images. Each functional takes the same structure, which r²SCAN+rVV10 in our DFT code relaxed, mostly from a learned potential's proposal. Each element's binding energies are tied to one measured line, so the functionals' agreement on their size shows little, and it's their changes between members that test them. The runs have a frozen core, and on our test molecules r²SCAN's 2p shifts of Al, Si, P and S were on average 6 to 7% larger than all-electron PySCF's, by up to 0.6 eV, and some metals' were off by as large a share or more. A small shift whose initial- and final-state parts nearly cancel can be off by a larger one. A member with unlike atoms of an element gives the sort that its note names. Unless the quantity names an element, that atom can be of another element from one member to the next, as the one that binds comes first. Outside metals each face has its own zero, its vacuum level, so a change of binding energy between faces includes that of their potentials, and spectra wouldn't show it as it stands. Members can differ in their site and coverage, and their own records have the known errors."], "members": [{"member": "TaF5", "note": "4f7/2 of Ta in F4Ta, bonded to 4 F, and to Si of the surface; its sort is unchecked against measurements", "r²SCAN": 25.41, "RPBE": 25.15, "PBEsol": 25.08}, {"member": "TaCl5", "note": "4f7/2 of Ta in Cl3Ta, bonded to 3 Cl, and to Si and 2 Ni of the surface; its sort is unchecked against measurements", "r²SCAN": 24.38, "RPBE": 24.14, "PBEsol": 24.08}, {"member": "Ta(NMe2)5", "note": "4f7/2 of Ta in C8H24N4Ta, bonded to 4 N, and to 2 Ni of the surface; its sort is unchecked against measurements", "r²SCAN": 24.29, "RPBE": 24.07, "PBEsol": 23.98}], "agreement": {"margin": 0.1, "all methods": {"on_each_member's_sign": {"agree": 3, "disagree": 0}, "on_each_pair's_order": {"agree": 2, "disagree": 0, "too_close_to_tell": 1}}, "RPBE against r²SCAN": {"on_each_member's_sign": {"agree": 3, "disagree": 0}, "on_each_pair's_order": {"agree": 2, "disagree": 0, "too_close_to_tell": 1}, "mean_difference": -0.24, "mean_absolute_difference_as_percent_of_the_mean_size": 1.0, "mean_absolute_difference_in_changes_between_members_as_percent_of_their_mean_size": 3.6}, "PBEsol against r²SCAN": {"on_each_member's_sign": {"agree": 3, "disagree": 0}, "on_each_pair's_order": {"agree": 2, "disagree": 0, "too_close_to_tell": 1}, "mean_difference": -0.313, "mean_absolute_difference_as_percent_of_the_mean_size": 1.3, "mean_absolute_difference_in_changes_between_members_as_percent_of_their_mean_size": 2.7}}}, {"quantity": "shift of the named atom's line from the free molecule's, in eV", "methods_and_checks": ["Plane-wave PAW DFT in VASP 6.6.1, as the difference of total energies with and without a core hole, corrected on a surface for the hole's periodic images. Each functional takes the same structure, which r²SCAN+rVV10 in our DFT code relaxed, mostly from a learned potential's proposal. Each element's binding energies are tied to one measured line, so the functionals' agreement on their size shows little, and it's their changes between members that test them. The runs have a frozen core, and on our test molecules r²SCAN's 2p shifts of Al, Si, P and S were on average 6 to 7% larger than all-electron PySCF's, by up to 0.6 eV, and some metals' were off by as large a share or more. A small shift whose initial- and final-state parts nearly cancel can be off by a larger one. A member with unlike atoms of an element gives the sort that its note names. Unless the quantity names an element, that atom can be of another element from one member to the next, as the one that binds comes first. Outside metals each face has its own zero, its vacuum level, so a change of binding energy between faces includes that of their potentials, and spectra wouldn't show it as it stands. Members can differ in their site and coverage, and their own records have the known errors."], "members": [{"member": "TaF5", "note": "4f7/2 of Ta in F4Ta, bonded to 4 F, and to Si of the surface; counted from free TaF5's Ta bonded to 5 F; its sort is unchecked against measurements", "r²SCAN": -5.85, "RPBE": -5.64, "PBEsol": -5.52}, {"member": "TaCl5", "note": "4f7/2 of Ta in Cl3Ta, bonded to 3 Cl, and to Si and 2 Ni of the surface; counted from free TaCl5's Ta bonded to 5 Cl; its sort is unchecked against measurements", "r²SCAN": -4.75, "RPBE": -4.63, "PBEsol": -4.44}, {"member": "Ta(NMe2)5", "note": "4f7/2 of Ta in C8H24N4Ta, bonded to 4 N, and to 2 Ni of the surface; counted from free Ta(NMe2)5's Ta bonded to 5 N; its sort is unchecked against measurements", "r²SCAN": -0.36, "RPBE": -0.4, "PBEsol": -0.18}], "agreement": {"margin": 0.1, "all methods": {"on_each_member's_sign": {"agree": 3, "disagree": 0}, "on_each_pair's_order": {"agree": 3, "disagree": 0}}, "RPBE against r²SCAN": {"on_each_member's_sign": {"agree": 3, "disagree": 0}, "on_each_pair's_order": {"agree": 3, "disagree": 0}, "mean_difference": 0.0967, "mean_absolute_difference_as_percent_of_the_mean_size": 3.4, "mean_absolute_difference_in_changes_between_members_as_percent_of_their_mean_size": 4.6}, "PBEsol against r²SCAN": {"on_each_member's_sign": {"agree": 3, "disagree": 0}, "on_each_pair's_order": {"agree": 3, "disagree": 0}, "mean_difference": 0.273, "mean_absolute_difference_as_percent_of_the_mean_size": 7.5, "mean_absolute_difference_in_changes_between_members_as_percent_of_their_mean_size": 2.7}}}, {"quantity": "shift from the substrate's own line, of a surface atom that the species has changed, in eV", "methods_and_checks": ["Plane-wave PAW DFT in VASP 6.6.1, as the difference of total energies with and without a core hole, corrected on a surface for the hole's periodic images. Each functional takes the same structure, which r²SCAN+rVV10 in our DFT code relaxed, mostly from a learned potential's proposal. Each element's binding energies are tied to one measured line, so the functionals' agreement on their size shows little, and it's their changes between members that test them. The runs have a frozen core, and on our test molecules r²SCAN's 2p shifts of Al, Si, P and S were on average 6 to 7% larger than all-electron PySCF's, by up to 0.6 eV, and some metals' were off by as large a share or more. A small shift whose initial- and final-state parts nearly cancel can be off by a larger one. A member with unlike atoms of an element gives the sort that its note names. Unless the quantity names an element, that atom can be of another element from one member to the next, as the one that binds comes first. Outside metals each face has its own zero, its vacuum level, so a change of binding energy between faces includes that of their potentials, and spectra wouldn't show it as it stands. Members can differ in their site and coverage, and their own records have the known errors."], "members": [{"member": "TaF5", "note": "2p3/2 of surface Si bonded to 4 Ni and Si, and to F of the species; its sort is unchecked against measurements", "r²SCAN": 0.52, "RPBE": 0.45, "PBEsol": 0.45}, {"member": "TaCl5", "note": "2p3/2 of surface Ni bonded to 4 Si, and to Cl and Ta of the species; its sort is unchecked against measurements", "r²SCAN": -0.78, "RPBE": -0.76, "PBEsol": -0.75}, {"member": "Ta(NMe2)5", "note": "2p3/2 of surface Ni bonded to 4 Si, and to N and Ta of the species; its sort is unchecked against measurements", "r²SCAN": -0.56, "RPBE": -0.55, "PBEsol": -0.53}], "agreement": {"margin": 0.1, "all methods": {"on_each_member's_sign": {"agree": 3, "disagree": 0}, "on_each_pair's_order": {"agree": 3, "disagree": 0}}, "RPBE against r²SCAN": {"on_each_member's_sign": {"agree": 3, "disagree": 0}, "on_each_pair's_order": {"agree": 3, "disagree": 0}, "mean_difference": -0.0133, "mean_absolute_difference_as_percent_of_the_mean_size": 5.4, "mean_absolute_difference_in_changes_between_members_as_percent_of_their_mean_size": 6.9}, "PBEsol against r²SCAN": {"on_each_member's_sign": {"agree": 3, "disagree": 0}, "on_each_pair's_order": {"agree": 3, "disagree": 0}, "mean_difference": -0.00333, "mean_absolute_difference_as_percent_of_the_mean_size": 7.0, "mean_absolute_difference_in_changes_between_members_as_percent_of_their_mean_size": 7.7}}}]}